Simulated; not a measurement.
{"step": "SiBr3CH3* → SiBr2CH3* + Br*", "face": "HfSi(210)", "about": "Part of a network of reactions for the thermal atomic layer deposition of HfSi on itself. The slab was cut from the crystal at rev-vdW-DF2's lattice (a = 6.878, b = 3.778, c = 5.234 Å), and is 6.0 Å thick, with its lowest 42% of atoms held and Si outermost. In rev-vdW-DF2 it had the lowest surface energy of 39 endings of 9 low-index faces that aren't polar, each in its smallest cell, at chemical potentials midway between those of the film's equilibria with its two neighbouring solids. In rev-vdW-DF2's tests of this slab with Cl, CO and an adatom, a finer k-mesh than the energies' moved an energy of adsorption by up to 0.004 eV (0.2%), a wider cell (where the site was the same) by 0.009 eV (0.5%), and more held layers by 0.07 eV (4.1%), where the percentages are of those energies' mean size.", "method": "Plane-wave PAW DFT in our DFT code. rev-vdW-DF2 made the structures and vibrations, from starts that learned potentials proposed, and r²SCAN+rVV10, optB88-vdW and RPBE are single points on those structures. optB88-vdW is close kin to rev-vdW-DF2, so their agreement shows little, and RPBE has no dispersion, so it binds large fragments too weakly. A star marks what is adsorbed. Each fragment is alone in its cell on a clean face, where a film that grows is crowded and rough. Energies are electronic, with no zero-point energy unless they say so. The slab is Hf24Si24, with its lowest 20 atoms held, in a cell of 1.07 nm² by 25 Å, with a dipole correction. Its k-mesh is 2×2 shifted for structures and 3×3 for energies, which are extrapolated from a Gaussian smearing of 0.2 eV. Each energy had a search for lower electronic states. rev-vdW-DF2's also tested for a magnet, and the other methods have spin only where it found one. Wavenumbers are with the slab held still, so by the reduced mass the stretch of a bond to one of its atoms is too low, by up to about half where that atom is much the lighter. Reactants and products are each at their lowest found, and apart, from runs that aren't among those timed here. For a metal complex that any cycle doses, a whole silane, H2, O2, O3 and N2O, that is only among the forms in which it lands from the gas. Free molecules and solids were relaxed in rev-vdW-DF2 too, in cells and meshes of their own, and each method has one cutoff for them and the slab. Atoms count as bonded within 1.22 times the sum of their covalent radii plus 0.1 Å, and hollows of different stacking aren't told apart.", "search": "The learned potential PET-MAD began 18 scans and 40 guesses with the bonds half made, and refined the lowest, which it also tried at 24 other places. Another learned potential climbed from 32 copies of the lowest tops. DFT tried 3 of the lowest paths, and a lower one may exist. Moves between sites and conformers are taken to be faster than the step. One calculator jumped between all these structures, which is the likely cause of any warning on its trajectory's energy.", "known_errors": ["Against 15 barriers of small molecules on Ru, Rh, Ir and NiAl, derived from measurements (three are those of functionals that match molecular beams, one of them RPBE), the mean absolute error was 0.41 eV (46% of the mean size) in rev-vdW-DF2, 0.50 (55%) in r²SCAN+rVV10, 0.35 (39%) in optB88-vdW and 0.16 (18%) in RPBE. On average rev-vdW-DF2 put the 7 from the gas 0.56 eV (77%) too low, the 5 splittings on the surface 0.29 eV (31%) too low and the 3 recombinations 0.28 eV (22%) too high. In rev-vdW-DF2, 29 differences between them of over 0.2 eV (0.87 on average) were 58% off, and 86% had the right sign. So rev-vdW-DF2 missed our pass mark (0.2 eV and 25%, with differences under 50% off and 85% right in sign). RPBE met it. Trends between faces are barely tested. No measured case had a halogen, a precursor or a large ligand, or was on Mo or a silicide.", "A random 162 steps were searched again on PET-MAD alone, about three times as hard and from another seed. In rev-vdW-DF2 its top was over 0.1 eV lower (about 14% of a typical barrier) in 24, and that much higher in 11. Only 10 of the lower ones were converged saddles that lead to the products, and those were at most 0.5 eV lower.", "As a test of the program alone, VASP made r²SCAN+rVV10 single points on the same structures for 1099 steps of smaller fragments without spin. Its barriers differed from our DFT code's by a mean 0.004 eV (0.6% of their mean size), and by at most 0.03."], "outcome": "The top is a saddle that was converged on DFT's forces, with a negative curvature along its mode. DFT relaxations from its two sides gave the structures before and after it. Those could stop at 0.05 eV/Å, so either may be a shelf and no true minimum. The saddle's mode hardly changes the reacting Si–Br distance, so it's mainly another motion, such as a turn, a slide or an approach to the slab.", "top_above_the_reactants_eV": {"rev-vdW-DF2": 0.2, "r²SCAN+rVV10": 0.2, "optB88-vdW": 0.19, "RPBE": 0.2, "range": "0.01 eV, 5% of their mean size (0.01 eV without RPBE)"}, "top_above_the_free_molecule_eV": {"rev-vdW-DF2": -0.69, "r²SCAN+rVV10": -0.71, "optB88-vdW": -0.79, "RPBE": 0.27, "range": "1.06 eV, 172% of their mean size (0.10 eV without RPBE)", "signs": "differ, but only by RPBE's"}, "reaction_energy_eV": {"rev-vdW-DF2": -2.07, "r²SCAN+rVV10": -2.04, "optB88-vdW": -2.09, "RPBE": -1.7, "range": "0.39 eV, 20% of their mean size (0.05 eV without RPBE)", "signs": "agree"}, "rates": {"about": "By transition-state theory, at kT/h over the highest in free energy of the top and the two sides, with no tunnelling, diffusion or count of equivalent paths. Where two fragments meet, a constant is per site, and is to be multiplied by both coverages. The adsorbate's atoms vibrate harmonically on a rigid slab, with imaginary modes and those under 50 cm⁻¹ raised to that, which understates the entropy of what is loosely bound.", "°C": [200, 300, 400], "forward": {"rev-vdW-DF2_zero_point_change_to_the_top_eV": -0.01, "rev-vdW-DF2_prefactor_over_the_top_at_300_°C_per_s": "1.7e+12", "log10_rate_constant_per_s": {"rev-vdW-DF2": [10.2, 10.5, 10.8], "r²SCAN+rVV10": [10.1, 10.5, 10.8], "optB88-vdW": [10.3, 10.6, 10.9], "RPBE": [10.2, 10.6, 10.8], "range": [0.2, 0.1, 0.1], "range_without_RPBE": [0.2, 0.1, 0.1]}}, "backward": {"rev-vdW-DF2_zero_point_change_to_the_top_eV": 0.02, "rev-vdW-DF2_prefactor_over_the_top_at_300_°C_per_s": "1.1e+12", "log10_rate_constant_per_s": {"rev-vdW-DF2": [-12.4, -8.2, -5.2], "r²SCAN+rVV10": [-12.1, -7.9, -5.0], "optB88-vdW": [-12.5, -8.2, -5.3], "RPBE": [-8.4, -4.9, -2.4], "range": [4.1, 3.3, 2.9], "range_without_RPBE": [0.4, 0.3, 0.3]}}, "from_the_gas": {"about": "Of an ideal gas that is trapped at every collision, and then either leaves or takes this step, on 15 sites a nm².", "collisions_per_site_and_s_at_10_Pa": [4800.0, 4400.0, 4000.0], "log10_chance_per_collision": {"rev-vdW-DF2": [0.0, 0.0, -0.2], "r²SCAN+rVV10": [0.0, 0.0, -0.1], "optB88-vdW": [0.0, 0.0, 0.0], "RPBE": [-8.1, -7.4, -6.9], "range": [8.1, 7.4, 6.9], "range_without_RPBE": [0.0, 0.0, 0.2]}}}, "in_rev-vdW-DF2": {"apart": {"SiBr3CH3*": "Br to 1 Hf (×2)", "Br*": "Br to 1 Hf", "SiBr2CH3*": "Si to 1 Hf; Br to 1 Hf (×2)"}, "along_the_path": {"before": {"eV_against_the_top_on_the_structures_mesh": -0.11, "parting_Si5–Br8_Å": 2.3, "bonded": "Br to 1 Hf"}, "top": {"eV_against_the_top_on_the_structures_mesh": 0.0, "parting_Si5–Br8_Å": 2.3, "bonded": "Br to 1 Hf (×2)"}, "after": {"eV_against_the_top_on_the_structures_mesh": -1.42, "parting_Si5–Br8_Å": 3.64, "bonded": "Si to 1 Si; Br to 1 Hf (×3)"}}, "at_the_top": {"bonds_to_the_slab_Å": {"Br6–Hf(s)": [3.29], "Br8–Hf(s)": [3.0]}, "own_bonds_Å": {"C1–H2": 1.1, "C1–H3": 1.1, "C1–H4": 1.1, "C1–Si5": 1.85, "Si5–Br6": 2.28, "Si5–Br7": 2.23, "Si5–Br8": 2.3}, "bader_charge_e": -0.08, "bader_charges_e": {"C1": -0.76, "H2": 0.05, "H3": 0.05, "H4": 0.05, "Si5": 2.46, "Br6": -0.65, "Br7": -0.64, "Br8": -0.64}, "work_function_eV": {"clean": 4.4, "with_it": 3.91}, "d_band_centre_of_the_bonded_atoms_when_clean_eV": 1.36, "largest_move_of_a_slab_atom_Å": 0.14, "wavenumbers_cm-1": "13i 12 28 34 45 59 101 111 131 140 163 186 269 384 411 712 780 785 1225 1377 1389 2927 3015 3029", "structure_Å": "C1 0.00 0.00 3.22; H2 0.14 0.31 2.18; H3 -1.03 0.23 3.54; H4 0.71 0.54 3.86; Si5 0.31 -1.82 3.42; Br6 2.41 -2.38 2.73; Br7 0.29 -2.37 5.57; Br8 -1.40 -3.10 2.57; Hf(s) 3.15 -1.58 -0.38; Hf(s) -1.97 -2.74 -0.35"}}, "notes": ["SiBr3CH3* is taken as it lands from the gas, with no full bond from its Si to the slab. A form with one may be much lower, and may be the one in which it lands on another face."], "run_times": ["a search for a fragment's poses with the learned potential PET-MAD (56 atoms): 445 s on 16 vCPUs (Intel Xeon).", "a search for a step's saddles with the learned potential PET-MAD (56 atoms): 1,213 s on 16 vCPUs (Intel Xeon).", "rev-vdW-DF2 search for a saddle and its ends in our DFT code, with the learned potential PET-MAD choosing the steps, 2 runs (56 atoms): 178 to 1,472 s each on 16 vCPUs (AMD EPYC, Intel Xeon).", "rev-vdW-DF2 relaxation of a slab in our DFT code (48 atoms): 69 s on 16 vCPUs (Intel Xeon).", "rev-vdW-DF2 single point on a slab in our DFT code, with a search for lower electronic states, 3 runs (48 to 56 atoms): 46 to 644 s each on 16 vCPUs (AMD EPYC, Intel Xeon).", "r²SCAN+rVV10 single point on a slab in our DFT code, with a search for lower electronic states, 2 runs (48 to 56 atoms): 94 to 222 s each on 16 vCPUs (AMD EPYC, Intel Xeon).", "optB88-vdW single point on a slab in our DFT code, with a search for lower electronic states, 2 runs (48 to 56 atoms): 55 to 56 s each on 16 vCPUs (AMD EPYC, Intel Xeon).", "RPBE single point on a slab in our DFT code, with a search for lower electronic states, 2 runs (48 to 56 atoms): 33 to 68 s each on 16 vCPUs (AMD EPYC, Intel Xeon).", "searches for saddles and their ends with a learned potential, and not DFT (56 atoms): 32 s on one shared H100.", "rev-vdW-DF2 force constants of an adsorbate by finite differences in our DFT code, 2 runs (56 atoms): 241 to 280 s each on 16 vCPUs (AMD EPYC)."]}